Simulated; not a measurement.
{"formula": "MoSe2", "space_group": "P6_3/mmc", "property": "point defect", "of": {"defect": "As on Se's site"}, "method": {"name": "HSE06 supercell at one k-point, with the atoms held where r²SCAN+rVV10 left them after a search in PBEsol, and corrected for its size", "program": "VASP 6.6.1, with our DFT code for the band gap and the permittivities, and pydefect 0.10.1 for the correction", "known_error": "Only two deep acceptors' levels were checked, which were 0.06 and 0.13 eV deeper than measured."}, "notes": ["Charges from +1 to −1 were calculated, in a supercell of 54 atoms whose images lie 9.9 Å apart. There, at one mean-value k-point, away from Γ, VASP relaxed seven defect structures with PBEsol, and then, with r²SCAN+rVV10, the best at each charge that the defect held. A relaxation stops, often at its first step in the second functional, once it is predicted to gain under 4 meV more in the first or 8 meV in the second, and that gain is counted. One that runs out of steps may have up to 50 meV left. The size correction (after Kumagai and Oba) uses a static permittivity of 6.5 to 16.3 by axis.", "Only the nearest neighbours are listed, so longer bonds may be left out.", "The remaining notes are on the crystal's structure and ground state.", "A real form can lie above another if it is made at high pressure or temperature. DFT can also misrank two forms, as r²SCAN puts rutile above anatase, and hcp Co above bcc."], "caution": "Some of these results are doubtful; see the notes after them.", "values": {"host_band_gap_eV": 1.48, "stable_charges": [0, -1], "further_charges_may_be_stable": true, "transition_levels": [{"charges": "0/-1", "above_valence_band_eV": null, "below_conduction_band_eV": null}]}, "structure": {"cell": {"a": 3.309, "c": 13.224}, "sites": [["Mo", "2b", 0, 0, 0.25], ["Se", "4f", "1/3", "2/3", 0.1248]], "relaxed_in": "r²SCAN+rVV10", "starting_structure": "a calculated one from the Materials Project"}, "ground_state": {"method": "r²SCAN+rVV10", "program": "our DFT code", "energy_above_hull_meV_per_atom": 6, "magnetic_order": "none"}, "notes_on_the_results": {"notes": ["The perfect crystal gains by a distortion that a defect or a carrier set off in another calculation, so it is probably unstable at 0 K, and these numbers are for the undistorted form.", "VASP then ran HSE06 on three of the defect's structures and on the perfect cell, with the atoms held. Those are the states that were stable in r²SCAN or might become so, and the hybrid hasn't tested any other charge. The valence-band top is the perfect cell's highest level, moved by r²SCAN's step from its k-point to the true top, and the gap of 1.5 eV is HSE06's by our DFT code.", "A carrier is widely spread in the hybrid. In so small a cell its exchange with itself and the size correction then make its level too deep, so that isn't settled. In our tests such acceptors came out 0.15 to 0.35 eV deeper than measured.", "A charge of +1 isn't counted, since its last carriers are probably the band's own, which only so small a cell holds near the defect.", "As the Fermi level rises through the gap, the defect's charge seems to go from +1 to 0, then −1. (+1/0) isn't settled, and came out 0.05 eV above the valence-band top and 1.42 eV below the conduction-band bottom. (0/−1) isn't settled, and came out 0.30 eV above the valence-band top and 1.17 eV below the conduction-band bottom.", "Counting from the valence-band top, the study from r²SCAN+rVV10's energies, in the same gap, has (0/−1) at 0.09 eV.", "At a charge of −1, it has 3 Mo at 2.56 Å, where Se had 3 Mo at 2.53 Å. At a charge of 0, with one unpaired electron and 64% of the atoms' spin on six Mo and one As, it has 3 Mo at 2.54 Å, where Se had 3 Mo at 2.53 Å. At a charge of +1, it has 3 Mo at 2.51 Å, where Se had 3 Mo at 2.53 Å.", "At a charge of +1 and 0 a carrier has a wide orbital, which in so small a cell gains up to 0.12 eV too much by exchange with itself, so it may be bound that much less.", "The remaining notes are on the crystal's structure and ground state.", "The crystal lies 6 meV per atom above another structure of this formula, one from the Materials Project in space group R3m.", "At its size, the gap in r²SCAN+rVV10 is typically 20 to 40% too narrow, by our tests, and can be under half the real one."]}, "run_times": {"this_property": ["Our DFT code, r²SCAN single point, 2 runs (6 atoms): 4 s (98 k-points) and 5 s (363 k-points) on 4 vCPUs (Intel Xeon).", "Our DFT code, r²SCAN single point with band energies, 4 runs (6 atoms): from 3 s (98 k-points, bands at 22 k-points) to 7 s (98 k-points, bands at 70 k-points) on 4 vCPUs, summing to 19 s.", "Our DFT code, HSE06 single point with band energies (6 atoms, 128 k-points, bands at 3 k-points): 32 s on 16 vCPUs (AMD EPYC).", "Our DFT code, r²SCAN DFPT Γ-point phonons, permittivity and Born charges with their ground state (6 atoms, 128 k-points, 128-point k-mesh for the density and further k-points of its own for the field's response): 53 s on 4 vCPUs (AMD EPYC).", "pydefect, finite-size charge corrections, 9 runs: 2 to 3 s each on 4 vCPUs, summing to 20 s.", "Its runs, timed or not, include those on the perfect crystal, and the semilocal search for the defect's structures."]}}